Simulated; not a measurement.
{"material": "amorphous SiO₂/largely crystalline HfO₂ with an oxide layer of 75% Dy and 25% Ta", "family": "dipole layers between amorphous silica and largely crystalline hafnia", "design": {"dopant": "Dy", "codopant": "Ta", "share": 25}, "added_cations_1e14_per_cm2": {"Dy": 5.44, "Ta": 1.81}, "method": "Learned potentials made this structure. NEP89 quenched the two films, and PET-MAD relaxed them, and then, with every mass set to 25 u, melted the middle of the stack at 5000 K, held it at 3200 K for 4.5 ps, cooled it to 1400 K in 9 ps and then to 100 K, and relaxed it. r²SCAN in our DFT code at 500 eV (PAW, Γ point, dipole correction) then relaxed it for up to 12 steps, towards 0.12 eV/Å. Atoms tagged 0 stayed where the potentials put them, and those tagged 2 moved as one body. The undoped stacks' and crystalline oxides' values were calculated beforehand in our DFT code, with the same PAW files. A threshold shift is the vacuum step of a blank, which is the same stack with a layer of HfO₂, less this stack's. The learned potential is poor for open 4f shells, so it melted Y in place of Dy, and only the DFT relaxation tells the two apart. There Dy is trivalent, with its 4f electrons held in the core, so their levels are left out of the gap.", "check_against_measurements": "This method missed its check: for six elements, differences between mean shifts were 0.32 V off, where 0.25 was allowed and predicting no change gives 0.44. That supports a large change's direction, and not its size. The other quantities are unchecked. Measured with Dy alone, in other stacks: about −0.25 V from a 1 nm cap, of which an unknown share reached the interface (Van Elshocht et al., Journal of Vacuum Science and Technology B 27, 209, 2009).", "limits": "There is no silicon channel, gate metal or fixed charge, and the layer was put at the interface by hand. The potentials have no explicit long-range electrostatics. PET-MAD's energies favour large dipoles more than r²SCAN's do, so it probably exaggerates differences between layers. The slab's free faces can set its gap. The melt's height is fixed by an assumed volume for each oxide, which the added thickness mostly repeats.", "note": "This is one small glass. Its step scatters from glass to glass by 0.6 to 1.2 V, depending on the layer, so only the mean of many is a prediction. A state's shares are as our DFT code divides it among the atoms, and another division would give other shares.", "caution": "Some of these results are doubtful; see the notes after them.", "zero_of_the_shifts": "The blank only adds HfO₂ to HfO₂, which should shift nothing, yet its vacuum step lies 0.26 ± 0.05 V from that of the stack with no layer, for an unknown cause. So the zero of these shifts is unsure by about that much, and those from the blank were mostly more negative than the measured ones.", "threshold_shift_of_all_cells_V": {"mean": -0.302, "standard_error": 0.072, "cells": 127, "mean_from_the_stack_with_no_layer": -0.039}, "r2SCAN": {"vacuum_step_hafnia_less_silica_eV": -2.346, "slab_gap_eV": 3.824, "highest_filled_state_shares": {"Si": 0.01, "O": 0.93, "Hf": 0.03, "Dy": 0.02, "Ta": 0.01}, "lowest_empty_state_shares": {"Si": 0.0, "O": 0.44, "Hf": 0.55, "Dy": 0.01, "Ta": 0.0}, "threshold_shift_V": -0.055, "largest_force_left_eV_per_angstrom": 0.148, "dopants": {"Dy": {"effective_coordination_number": 5.46, "oxygen_bond_angstrom": 2.267, "share_of_its_oxygens_on_Si": 0.44, "share_of_its_oxygens_on_Hf": 0.59}, "Ta": {"effective_coordination_number": 5.01, "oxygen_bond_angstrom": 1.932, "share_of_its_oxygens_on_Si": 0.1, "share_of_its_oxygens_on_Hf": 0.6}}, "Si_O_Si_bridges": 41, "oxygens_on_one_Si": 14, "O_O_bonds": 0}, "structure_from_the_learned_potentials": {"cell_angstrom": [10.5, 10.5, 29.0], "elements": "Si O O O O O Si Si Si O O Si O O O O Si O Si O O Si Si O O O Si O O Si O O Si Si O Si O Si O O Si Si Si O O O O O Si O O O O O O O O O Si O O O Si O Si O Si O O O Si O Hf Hf Hf O O O O O O O O O O O O Hf Hf Hf O O Hf Hf Hf O Hf Hf O Hf Hf O O O O O Hf O O O Hf Hf O Hf O O O Hf O Hf O O O O O O O O Hf O O O O O O Hf Hf Hf O Hf O O O O Dy Dy O O O O O O Dy O Dy O O O O Ta Dy O O Dy O Ta", "tags": "1110001011101001010110000001010001111000110010010101001010110110100101012222112221122111111211222121212111221111211122122111122222122121222111221111111111111111111111", "positions_angstrom": [[8.518, 9.299, 12.357], [7.658, 7.965, 11.989], [4.17, 0.465, 9.645], [1.648, 9.165, 5.47], [3.771, 7.743, 5.092], [7.476, 1.032, 5.733], [2.545, 3.914, 10.89], [8.667, 5.42, 8.146], [7.12, 2.117, 14.618], [3.04, 2.361, 11.022], [5.127, 7.217, 11.624], [5.131, 8.196, 5.879], [0.278, 1.226, 12.547], [7.151, 5.95, 8.026], [3.136, 3.356, 7.035], [8.094, 0.166, 11.59], [9.757, 3.975, 6.124], [10.122, 9.224, 11.952], [4.71, 3.02, 7.007], [3.725, 5.057, 10.967], [1.906, 4.122, 9.366], [0.182, 9.459, 6.086], [2.316, 7.725, 5.788], [6.136, 0.165, 7.755], [9.752, 8.157, 5.748], [8.655, 4.036, 7.312], [6.038, 0.501, 6.195], [1.946, 10.305, 11.1], [9.465, 2.635, 5.318], [8.405, 4.67, 11.241], [4.958, 1.707, 6.069], [1.26, 6.576, 5.369], [10.224, 6.617, 5.934], [3.366, 0.756, 11.057], [5.926, 8.812, 15.787], [6.528, 6.795, 12.288], [7.185, 0.876, 15.68], [5.891, 5.716, 7.037], [1.317, 1.88, 8.337], [0.708, 3.971, 6.841], [5.496, 1.181, 9.013], [3.682, 6.69, 11.106], [0.189, 0.71, 8.496], [9.818, 6.382, 7.505], [10.191, 2.166, 16.508], [0.458, 9.828, 7.662], [9.933, 0.17, 5.37], [6.987, 5.413, 11.531], [9.016, 1.282, 6.086], [8.925, 5.09, 9.738], [6.062, 6.858, 5.863], [10.243, 0.511, 9.995], [9.345, 1.273, 7.707], [4.539, 5.926, 7.929], [3.492, 7.524, 9.735], [2.402, 7.455, 7.398], [6.7, 1.752, 13.063], [9.585, 5.311, 5.195], [0.351, 0.11, 11.427], [1.623, 4.22, 12.206], [4.741, 8.423, 7.45], [4.025, 0.158, 12.376], [0.0, 3.743, 16.45], [5.104, 2.772, 8.552], [7.368, 1.613, 11.587], [5.697, 9.625, 5.372], [1.774, 3.389, 7.906], [9.354, 5.034, 12.488], [5.662, 4.224, 6.437], [2.419, 7.124, 12.0], [3.788, 7.325, 8.205], [6.456, 1.498, 10.267], [4.48, 4.576, 23.468], [7.98, 9.828, 23.486], [6.23, 1.911, 22.372], [7.98, 0.796, 22.094], [9.606, 4.416, 19.605], [8.284, 7.418, 15.645], [6.232, 8.534, 23.856], [4.481, 3.323, 21.883], [7.984, 8.578, 21.901], [7.693, 9.714, 17.758], [8.439, 3.088, 14.471], [6.228, 5.723, 23.901], [6.227, 0.477, 23.908], [0.97, 7.794, 14.301], [9.744, 2.027, 20.322], [6.12, 6.074, 18.488], [4.615, 8.702, 19.696], [4.777, 7.201, 15.559], [6.182, 7.351, 20.218], [4.48, 0.795, 22.086], [9.805, 6.002, 18.354], [0.855, 3.044, 19.617], [4.48, 9.83, 23.483], [0.98, 0.797, 22.087], [0.98, 4.577, 23.474], [8.062, 3.14, 19.816], [4.482, 8.575, 21.9], [6.3, 0.664, 18.37], [7.979, 4.575, 23.472], [8.078, 1.779, 18.323], [2.73, 0.48, 23.904], [7.966, 6.941, 18.38], [4.397, 10.243, 18.374], [3.502, 5.318, 15.645], [2.732, 7.166, 22.381], [9.727, 3.284, 23.847], [2.796, 2.581, 20.133], [5.095, 2.315, 17.944], [4.661, 3.267, 19.7], [0.87, 8.464, 19.741], [9.733, 8.536, 23.857], [8.016, 8.632, 19.674], [1.007, 1.401, 18.527], [1.1, 6.506, 19.234], [7.981, 6.051, 22.088], [9.729, 1.914, 22.376], [9.823, 9.695, 16.291], [9.732, 7.167, 22.382], [2.732, 5.724, 23.901], [2.851, 7.793, 16.387], [6.383, 9.88, 19.942], [9.607, 7.371, 20.243], [2.807, 8.05, 20.239], [2.731, 3.284, 23.839], [0.976, 3.324, 21.89], [9.731, 0.479, 23.908], [2.73, 1.913, 22.37], [7.98, 3.324, 21.886], [3.124, 2.426, 16.088], [9.73, 5.724, 23.902], [0.982, 6.048, 22.087], [6.479, 4.466, 19.627], [0.981, 8.574, 21.9], [9.736, 0.587, 17.783], [0.98, 9.831, 23.482], [6.231, 7.166, 22.38], [6.229, 3.282, 23.841], [4.514, 3.677, 16.356], [6.226, 1.977, 20.215], [0.391, 6.905, 16.877], [4.482, 6.049, 22.083], [2.73, 8.536, 23.854], [2.646, 9.17, 13.187], [7.76, 5.241, 15.052], [6.318, 6.484, 13.885], [3.768, 7.528, 13.997], [0.984, 4.186, 17.779], [9.16, 4.675, 16.836], [6.046, 3.26, 15.16], [6.071, 5.632, 16.527], [2.526, 6.108, 17.67], [8.281, 9.565, 13.925], [2.705, 0.644, 17.172], [1.344, 9.354, 17.987], [9.679, 9.8, 19.484], [4.62, 7.354, 18.153], [8.317, 2.974, 11.372], [7.799, 9.165, 15.705], [2.023, 5.894, 13.828], [4.177, 4.702, 18.362], [2.068, 10.062, 15.338], [10.304, 3.186, 13.198], [0.596, 4.286, 15.033], [1.04, 8.558, 16.012]]}, "structure_after_r2SCAN": {"cell_angstrom": [10.5, 10.5, 29.0], "elements": "Si O O O O O Si Si Si O O Si O O O O Si O Si O O Si Si O O O Si O O Si O O Si Si O Si O Si O O Si Si Si O O O O O Si O O O O O O O O O Si O O O Si O Si O Si O O O Si O Hf Hf Hf O O O O O O O O O O O O Hf Hf Hf O O Hf Hf Hf O Hf Hf O Hf Hf O O O O O Hf O O O Hf Hf O Hf O O O Hf O Hf O O O O O O O O Hf O O O O O O Hf Hf Hf O Hf O O O O Dy Dy O O O O O O Dy O Dy O O O O Ta Dy O O Dy O Ta", "tags": "1110001011101001010110000001010001111000110010010101001010110110100101012222112221122111111211222121212111221111211122122111122222122121222111221111111111111111111111", "positions_angstrom": [[8.694, 9.178, 12.179], [7.896, 7.807, 11.843], [4.2, 0.458, 9.535], [1.648, 9.165, 5.47], [3.771, 7.743, 5.092], [7.476, 1.032, 5.733], [2.658, 3.932, 10.79], [8.667, 5.42, 8.146], [7.407, 2.072, 14.487], [3.066, 2.363, 10.91], [5.389, 7.109, 11.456], [5.131, 8.196, 5.879], [0.462, 1.05, 12.561], [7.151, 5.95, 8.026], [3.136, 3.356, 7.035], [8.161, -0.01, 11.398], [9.757, 3.975, 6.124], [10.284, 9.102, 11.782], [4.71, 3.02, 7.007], [3.908, 4.994, 10.815], [1.918, 4.166, 9.336], [0.182, 9.459, 6.086], [2.316, 7.725, 5.788], [6.136, 0.165, 7.755], [9.752, 8.157, 5.748], [8.655, 4.036, 7.312], [6.038, 0.501, 6.195], [2.103, 10.256, 11.002], [9.465, 2.635, 5.318], [8.525, 4.5, 11.183], [4.958, 1.707, 6.069], [1.26, 6.576, 5.369], [10.224, 6.617, 5.934], [3.454, 0.781, 10.948], [6.645, 8.626, 15.818], [6.76, 6.66, 12.158], [7.277, 0.948, 15.67], [5.891, 5.716, 7.037], [1.317, 1.88, 8.337], [0.708, 3.971, 6.841], [5.535, 1.186, 8.974], [3.915, 6.616, 11.018], [0.189, 0.71, 8.496], [9.818, 6.382, 7.505], [10.766, 2.13, 16.319], [0.458, 9.828, 7.662], [9.933, 0.17, 5.37], [7.098, 5.219, 11.464], [9.016, 1.282, 6.086], [9.014, 5.041, 9.716], [6.062, 6.858, 5.863], [10.335, 0.536, 10.018], [9.345, 1.273, 7.707], [4.539, 5.926, 7.929], [3.561, 7.541, 9.744], [2.402, 7.455, 7.398], [6.962, 1.594, 12.993], [9.585, 5.311, 5.195], [0.521, 0.009, 11.37], [1.807, 4.261, 12.142], [4.741, 8.423, 7.45], [4.21, 0.284, 12.246], [0.51, 3.724, 16.304], [5.104, 2.772, 8.552], [7.518, 1.477, 11.47], [5.697, 9.625, 5.372], [1.774, 3.389, 7.906], [9.398, 4.844, 12.51], [5.662, 4.224, 6.437], [2.759, 7.029, 12.04], [3.788, 7.325, 8.205], [6.499, 1.47, 10.232], [5.101, 4.664, 23.225], [8.601, 9.916, 23.243], [6.851, 1.999, 22.128], [8.601, 0.884, 21.851], [10.202, 4.422, 19.398], [8.998, 7.175, 15.286], [6.852, 8.622, 23.612], [5.102, 3.41, 21.64], [8.605, 8.665, 21.658], [8.452, 9.686, 17.454], [8.829, 2.855, 14.397], [6.849, 5.811, 23.658], [6.848, 0.565, 23.664], [1.436, 7.762, 14.166], [10.356, 2.058, 20.086], [6.746, 6.114, 18.254], [5.239, 8.795, 19.396], [5.312, 7.193, 15.355], [6.807, 7.436, 19.977], [5.101, 0.883, 21.843], [10.384, 6.007, 18.191], [1.468, 3.064, 19.39], [5.1, 9.918, 23.24], [1.6, 0.884, 21.844], [1.601, 4.665, 23.231], [8.645, 3.1, 19.56], [5.103, 8.663, 21.657], [6.891, 0.649, 17.718], [8.599, 4.663, 23.229], [8.666, 1.701, 18.095], [3.351, 0.568, 23.661], [8.567, 7.01, 18.102], [4.962, 10.273, 18.0], [3.999, 5.398, 15.472], [3.352, 7.253, 22.138], [10.347, 3.372, 23.604], [3.418, 2.596, 19.918], [5.744, 2.386, 17.681], [5.296, 3.272, 19.471], [1.446, 8.523, 19.529], [10.354, 8.624, 23.614], [8.592, 8.71, 19.418], [1.623, 1.427, 18.318], [1.688, 6.54, 19.08], [8.602, 6.139, 21.845], [10.35, 2.002, 22.132], [10.386, 9.659, 15.967], [10.352, 7.255, 22.139], [3.353, 5.812, 23.658], [3.401, 7.86, 16.253], [6.984, 9.955, 19.486], [10.19, 7.416, 19.995], [3.405, 8.187, 19.944], [3.352, 3.372, 23.596], [1.596, 3.411, 21.646], [10.352, 0.567, 23.665], [3.351, 2.001, 22.127], [8.6, 3.412, 21.643], [3.64, 2.514, 15.909], [10.351, 5.812, 23.658], [1.602, 6.136, 21.844], [7.116, 4.497, 19.336], [1.601, 8.662, 21.657], [10.363, 0.521, 17.569], [1.601, 9.918, 23.239], [6.852, 7.254, 22.137], [6.85, 3.37, 23.598], [5.032, 3.755, 16.194], [6.848, 2.074, 20.042], [0.988, 6.879, 16.712], [5.102, 6.137, 21.84], [3.351, 8.624, 23.611], [3.007, 9.169, 13.035], [8.254, 5.083, 14.789], [6.666, 6.399, 13.769], [4.35, 7.773, 13.857], [1.545, 4.204, 17.563], [9.662, 4.626, 16.685], [6.456, 3.364, 14.864], [6.632, 5.583, 16.334], [3.139, 6.178, 17.558], [8.537, 9.505, 13.759], [3.24, 0.688, 16.908], [1.767, 9.458, 17.745], [10.268, 9.862, 19.34], [5.2, 7.356, 17.956], [8.493, 2.814, 11.235], [8.498, 8.874, 15.524], [2.399, 5.819, 13.804], [4.737, 4.73, 18.181], [2.568, 10.074, 15.118], [10.635, 3.068, 13.11], [0.997, 4.252, 14.84], [1.604, 8.547, 15.847]]}, "notes_on_the_results": {"known_limit": "Where our DFT code holds a lanthanide's 4f shell in the core, it uses pslibrary's PAW files with an added f projector. That projector was set by agreement with VASP, so a repeat in VASP isn't wholly independent. "}, "run_times": ["melt and quench of 2 cells with the learned potential PET-MAD, 64 runs (166 atoms): 2,088 to 6,981 s each on 4 vCPUs (AMD EPYC, Intel Xeon).", "r²SCAN relaxation in our DFT code, 127 runs (166 atoms): 126 to 1,321 s each on 16 vCPUs (AMD EPYC, Intel Xeon).", "HSE06 single point in our DFT code, 4 runs (166 atoms): 553 to 970 s each on 16 vCPUs (AMD EPYC, Intel Xeon)."]}